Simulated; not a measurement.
{"fragment": "SiH2Cl2", "formula": "SiH2Cl2", "covered_by": "C6H6*, 3 in the cell, or 1.7 a nm²", "abbreviations": {"C6H6": "benzene, C6H6"}, "face": "C54-TiSi₂(111)", "about": "Part of a network of reactions for the thermal atomic layer deposition of TiSi2 on itself. The slab was cut from the crystal at rev-vdW-DF2's lattice (a = 4.805, b = 8.267, c = 8.541 Å), and is 6.9 Å thick, with its lowest 42% of atoms held and Si outermost. In rev-vdW-DF2 it had the lowest surface energy of 26 endings of 9 low-index faces that aren't polar, each in its smallest cell, at chemical potentials midway between those of the film's equilibria with its two neighbouring solids. In rev-vdW-DF2's tests of this slab with Cl, CO and an adatom, a finer k-mesh than the energies' moved an energy of adsorption by up to 0.01 eV (1.1%), a wider cell (where the site was the same) by 0.006 eV (0.5%), and more held layers by 0.04 eV (3.5%), where the percentages are of those energies' mean size. The film is taken to be this form of the crystal, though it may grow in another, or be amorphous.", "method": "Plane-wave PAW DFT in our DFT code. rev-vdW-DF2 made the structures and vibrations, from starts that learned potentials proposed, and r²SCAN+rVV10, optB88-vdW and RPBE are single points on those structures. optB88-vdW is close kin to rev-vdW-DF2, so their agreement shows little. RPBE has no dispersion, so it binds large fragments too weakly, to the slab and to each other. A star marks what is adsorbed. Energies are electronic, with no zero-point energy unless they say so. PET-MAD ran with D3 dispersion. The slab is Ti32Si64, with its lowest 40 atoms held, in a cell of 1.82 nm² by 25 Å, with a dipole correction. Its k-mesh is 2×2 shifted for structures and 2×2 shifted for energies, which are extrapolated from a Gaussian smearing of 0.2 eV. Each energy had a search for lower electronic states. rev-vdW-DF2's also tested for a magnet, and the other methods have spin only where it found one. In a bond or a structure the slab's atoms are marked (s) and the layer's (l), and z is from the slab's highest atom under the layer alone. Atoms count as bonded within 1.22 times the sum of their covalent radii plus 0.1 Å, and hollows of different stacking aren't told apart. Wavenumbers are with the slab held still, so by the reduced mass the stretch of a bond to one of its atoms is too low, by up to about half where that atom is much the lighter. The layer is held still too, so the stretch of a heavy atom's bond to one of its light atoms can be several times too low. The layer's copies are spectators, and whatever the equation names is added to them. Every structure has that same count, which stay whole on the slab but are arranged anew, and its energy is taken against the layer alone, as its own search arranged it, which needn't be the lowest way. What is added can squeeze the spectators into the rest of a small cell, which can cost more than on a wide face at this coverage. Only a metal atom that is added, bare or in a complex, may bond to spectators, and not if one of its ligands is their like. Any other bond to one counts as another species, and so as another step. Whether such a layer would form, or last at a process's temperature, isn't tested here.", "the_layer_alone_in_rev-vdW-DF2": {"copies_by_their_bonds": {"no bond to the slab": 3}}, "known_errors": ["Against 9 binding energies of H, O and small molecules on Ru, Rh and Ir, derived from measurements, the mean absolute error was 0.33 eV (29% of the mean size) in rev-vdW-DF2, 0.49 (43%) in r²SCAN+rVV10, 0.33 (29%) in optB88-vdW and 0.29 (25%) in RPBE. In rev-vdW-DF2, all of them were too strong. RPBE's error is mostly that of NH₃ and two alkanes, which it binds too weakly or not at all. In rev-vdW-DF2, 7 differences between them of over 0.2 eV (0.61 on average) were 25% off, and 100% had the right sign. So rev-vdW-DF2 missed our pass mark (0.2 eV and 25%, with differences under 50% off and 85% right in sign). Trends between faces are barely tested. No measured case had a halogen, a precursor or a large ligand, or was on Mo or a compound.", "That check is of clean faces. Among spectators only two values were checked, water's binding among O on Ru and CO's barrier to burning among O on Rh (with 0.44 of a layer, against the measured 0.5), and the mean absolute error was 0.18 eV (20% of the mean size) in rev-vdW-DF2, 0.33 (37%) in r²SCAN+rVV10, 0.18 (21%) in optB88-vdW and 0.27 (30%) in RPBE. These are too few for a pass.", "A lower arrangement may exist. A fragment that is no step's reactant has seldom had such a start.", "Of 161 random states and tops on covered faces, a search twice as long from another seed found one lower by over 0.1 eV for 29 (18%), by 1.12 eV at most, and only a higher one for 25. It found one for 1 of the 2 that had none.", "In 14 random cases with no spin in the narrower cells, VASP's r²SCAN+rVV10 gave the saddles' heights over their two ends within 0.008 eV of this program's on average (1.0% of their mean size), and 0.04 eV at worst."], "search": "The learned potential PET-MAD relaxed 56 starts, and then 32 changes to the lowest. The starts brought the free molecule down onto the layer or into a hole in it, or took its poses from the clean face, so a lower form may lie behind a barrier. Some were set aside, as it broke up (7 starts). Another learned potential relaxed the lowest again. DFT relaxed 5 of the proposed structures.", "reaction": "SiH2Cl2(g) → SiH2Cl2*", "its_energy_eV": {"covered": {"rev-vdW-DF2": -0.71, "r²SCAN+rVV10": -0.67, "optB88-vdW": -0.7, "RPBE": 0.27, "range": "0.98 eV, 167% of their mean size (0.04 eV without RPBE)", "signs": "differ, but only by RPBE's"}}, "entrance": "PET-MAD pressed the molecule through the layer onto the slab and lifted it off in several ways, and DFT relaxed only the highest point of the lowest one or two, with the height of its centre held and springs that keep its bonds from stretching far, which can raise it. A point whose layer then moved by over 0.8 Å is passed over, so the easiest way in may be lower. It lay 4.9 Å from the slab, and at -0.20 eV against the free molecule in rev-vdW-DF2. So no clear barrier over the gas was seen, but the potential may hide one further in. The layer moved by up to 0.6 Å in that relaxation, so a point further in may lie higher.", "in_rev-vdW-DF2": {"bonded": "Si to 2 Si and 1 Ti; H to 1 Si and 1 Ti", "bonds_to_the_slab_Å": {"Si2–Ti(s)": [2.64], "Si2–Si(s)": [2.73, 2.83], "H4–Ti(s)": [1.82], "H4–Si(s)": [1.83]}, "own_bonds_Å": {"Cl1–Si2": 2.15, "Si2–H3": 1.5, "Si2–H4": 1.83, "Si2–Cl5": 2.14}, "bader_charge_e": -0.71, "bader_charges_e": {"Cl1": -0.75, "Si2": 1.86, "H3": -0.63, "H4": -0.46, "Cl5": -0.74}, "work_function_eV": {"the_layer_alone": 4.35, "with_it": 4.77}, "wavenumbers_cm-1": "51 62 66 103 125 187 282 390 422 432 686 736 781 1421 2067", "to_the_nearest_spectators_Å": ["Cl5–H(l) 2.99", "Cl5–H(l) 3.00", "Cl1–H(l) 3.06"], "structure_Å": "Cl1 0.00 0.00 2.65; Si2 -1.77 0.58 1.57; H3 -2.66 -0.59 1.89; H4 -0.63 1.70 0.69; Cl5 -2.51 2.08 2.91; Ti(s) -1.54 1.52 -0.88; Si(s) -0.81 -0.84 -0.68; Si(s) -3.90 1.07 -0.06; Si(s) 0.65 2.82 0.00; H(l) -5.50 1.85 2.89; H(l) -0.55 4.34 2.84; H(l) -2.00 -2.08 3.66"}, "notes": ["So that value says nothing of the layer's effect, and isn't given."], "doubts": ["Some of these results are doubtful; see the notes after them."], "notes_on_the_results": {"doubts": ["On PET-MAD 7 of 56 starts of SiH2Cl2* broke up, so it may split where it reaches the slab, as most of those starts put it in a ready hole in the layer. Its state is only the lowest that stayed whole."]}, "run_times": ["a search for a fragment's layers with the learned potential PET-MAD (192 atoms): 5,663 s on 16 vCPUs (AMD EPYC).", "anneals by molecular dynamics, and relaxations with a learned potential, and not DFT (132 atoms): 143 s on one shared H100.", "relaxations with a learned potential, and not DFT, 2 runs (132 to 137 atoms): 2 to 3 s each on one shared H100.", "rev-vdW-DF2 relaxation of a slab in our DFT code, 9 runs (132 to 137 atoms): 192 to 666 s each on 16 vCPUs (AMD EPYC, Intel Xeon).", "rev-vdW-DF2 single point on a slab in our DFT code, with a search for lower electronic states, 6 runs (132 to 137 atoms): 32 to 380 s each on 16 vCPUs (AMD EPYC, Intel Xeon).", "a search for a fragment's poses with the learned potential PET-MAD (101 atoms): 494 s on 16 vCPUs (Intel Xeon).", "a search for a fragment's poses among spectators with the learned potential PET-MAD (137 atoms): 1,026 s on 16 vCPUs (AMD EPYC).", "r²SCAN+rVV10 single point on a slab in our DFT code, with a search for lower electronic states, 4 runs (132 to 137 atoms): 122 to 189 s each on 16 vCPUs (AMD EPYC, Intel Xeon).", "optB88-vdW single point on a slab in our DFT code, with a search for lower electronic states, 4 runs (132 to 137 atoms): 52 to 187 s each on 16 vCPUs (AMD EPYC, Intel Xeon).", "RPBE single point on a slab in our DFT code, with a search for lower electronic states, 4 runs (132 to 137 atoms): 34 to 75 s each on 16 vCPUs (AMD EPYC, Intel Xeon).", "rev-vdW-DF2 force constants of an adsorbate by finite differences in our DFT code (137 atoms): 515 s on 16 vCPUs (AMD EPYC).", "rev-vdW-DF2 relaxation with a molecule's height held in our DFT code, with the learned potential PET-MAD choosing the steps, 2 runs (137 atoms): 157 to 232 s each on 16 vCPUs (AMD EPYC)."]}